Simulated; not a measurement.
{"formula": "Sc6Cu5Ga", "space_group": "Cmmm", "property": "relaxed structure and formation energy", "method": {"name": "r²SCAN", "program": "dft", "known_error": "On alloys and other crystals with few anions or none in our tests, it missed measured formation enthalpies by 0.05 eV per atom and volumes by 1.5% on average. Its competing phases and elements may have used any of our builds. Put on one zero, their energies agreed within 0.13 meV per atom in nine of ten, but about one magnetic run in fifty ended in another state."}, "notes": ["A learned potential took the relaxation's first steps, and DFT finished it. No distortion of lower symmetry was looked for, except any that an order of spins or orbitals brings, so the crystal may be unstable against one.", "The hull is built from a list of measured and predicted phases of these elements, in the same method. Most of those were relaxed by a learned potential and then loosely by DFT, which in a few left the potential's cell as it was.", "In our tests the cohesive energies of 22 transition metals missed by 0.4 eV per atom on average, and a compound carries its elements' errors in proportion.", "The states at the Fermi level are averaged over about 0.1 eV.", "A label such as Sc1 counts that element's sites, in the structure's order.", "The formation energy is relative to hcp Sc (ferromagnetic in r²SCAN, unlike the real metal; the moments lower that metal by about 40 meV per Sc atom), fcc Cu and α-Ga.", "Our list of phases has no other structure of this formula, so none was compared."], "structure": {"cell": {"a": 4.582, "b": 13.786, "c": 6.562}, "sites": [["Sc", "4k", 0, 0, 0.2421], ["Sc", "8n", 0, 0.3309, 0.2461], ["Cu", "2b", 0.5, 0, 0], ["Cu", "4i", 0, 0.1668, 0], ["Cu", "4j", 0, 0.162, 0.5], ["Ga", "2c", 0.5, 0, 0.5]], "relaxed_in": "r²SCAN", "before_relaxation": {"source": "a calculated one from the Alexandria database", "space_group": "Cmmm", "cell": {"a": 4.614, "b": 13.852, "c": 6.614}, "sites": [["Sc", "4k", 0, 0, 0.2429], ["Sc", "8n", 0, 0.3315, 0.2468], ["Cu", "2b", 0.5, 0, 0], ["Cu", "4i", 0, 0.1673, 0], ["Cu", "4j", 0, 0.1628, 0.5], ["Ga", "2c", 0.5, 0, 0.5]]}}, "values": {"formation_energy_eV_per_atom": -0.343, "energy_above_hull_meV_per_atom": 2, "cohesive_energy_eV_per_atom": 4.22, "band_gap_eV": 0.0, "states_at_fermi_level_per_eV_per_atom": 0.61, "unenhanced_sommerfeld_coefficient_mJ_per_K2_per_mol_of_atoms": 1.43, "density_g_per_cm3": 5.27, "volume_Å3_per_atom": 17.27, "magnetic_order": "none", "dimensions_of_bonding": 3, "is_polar": false, "nearest_neighbours_Å": {"Sc–Cu": 2.78, "Sc–Ga": 2.85}, "neighbours": {"Sc1": "6 Cu (4 at 2.79 and 2 at 2.80 Å), 2 Ga at 2.85 Å and 6 Sc (1 at 3.18, 4 at 3.27 and 1 at 3.39 Å)", "Sc2": "7 Cu at 2.78 to 2.86 Å, 1 Ga at 2.86 Å and 6 Sc at 3.20 to 3.33 Å", "Cu1": "8 Sc (4 at 2.79 and 4 at 2.84 Å), 4 Cu at 3.25 Å and 2 Ga at 3.28 Å", "Cu2": "8 Sc (2 at 2.78, 2 at 2.79 and 4 at 2.80 Å) and 6 Cu (2 at 3.24, 2 at 3.25 and 2 at 3.28 Å)", "Cu3": "8 Sc (2 at 2.80, 4 at 2.83 and 2 at 2.86 Å), 2 Ga at 3.20 Å and 4 Cu (2 at 3.28 and 2 at 3.34 Å)", "Ga": "8 Sc (4 at 2.85 and 4 at 2.86 Å) and 6 Cu (4 at 3.20 and 2 at 3.28 Å)"}, "lowest_mixture_of_other_formulas": [{"formula": "ScCu", "space_group": "Pm-3m", "share_of_atoms": 0.778, "formation_energy_eV_per_atom": -0.27, "structure_is_from": "the Materials Project"}, {"formula": "Sc3Ga2", "space_group": "I4/mcm", "share_of_atoms": 0.139, "formation_energy_eV_per_atom": -0.643, "structure_is_from": "the Materials Project"}, {"formula": "ScCuGa", "space_group": "Imm2", "share_of_atoms": 0.083, "formation_energy_eV_per_atom": -0.561, "structure_is_from": "Alexandria"}], "energy_above_that_mixture_meV_per_atom": 2}, "notes_on_the_results": {"notes": ["The relaxed crystal is itself among the listed phases, one from Alexandria.", "No lower state came from starting with parallel or opposed spins."]}, "run_times": {"relaxation_and_ground_state": ["The learned potential PET-MAD, first guess at the structure, which DFT may not use (12 atoms): 12 s on 4 vCPUs (AMD EPYC).", "r²SCAN single point, 9 runs (12 atoms): from 13 s (160 k-points, light settings) to 43 s (160 k-points, spin-polarised, light settings) on 4 vCPUs (AMD EPYC), summing to 4.2 min.", "r²SCAN single point, 2 runs: 9 s (12 atoms, 432 k-points) and 16 s (24 atoms, 80 k-points, spin-polarised, light settings) on 16 vCPUs (AMD EPYC).", "r²SCAN relaxation (12 atoms, 192 k-points, 5 steps): 14 s on 16 vCPUs (AMD EPYC).", "r²SCAN single point with band energies (12 atoms, 192 k-points, bands at 188 k-points): 19 s on 16 vCPUs (Intel Xeon).", "Together these used 33 vCPU-minutes."]}}